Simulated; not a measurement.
{"formula": "Na2BiAsSe4", "space_group": "P2/m", "property": "orbital make-up of the electronic states", "method": {"name": "r²SCAN+rVV10, with Löwdin's projections of the states", "program": "our DFT code", "known_error": "In our tests on 61 crystals, our DFT code and VASP agreed within 0.05 eV on a centre and 1 point on a share nine times in ten, but another choice of orbitals often changes a share by 10 to 60% of itself, and typically moves a centre by 0.1 eV, or by 0.3 for an early metal's d and 0.7 for a metal's p."}, "notes": ["Our DFT code projects the states on free atoms' orbitals, made orthogonal by Löwdin's method, and our own script averages over energy, so counts and shares are approximate.", "A shell's centre is the mean energy of the middle 80% of its filled states, over all its element's atoms, and its marks are the means around their 10% and 90% points. Its count includes its share of the bonds, so a formally empty shell has one too.", "Energies are from the valence-band top, and states are counted down to −17 eV. A shell may have gaps between its marks, so its centre is a mean and needn't be a level. Weight in a distant band can pull a mark far out, and the centre too.", "The shares of the highest filled and the lowest empty state are means over any states that are degenerate with them. Those within 0.3 eV can differ, since a flatter band nearby can outweigh that state.", "The rest of the states lies in shells that aren't named, such as most elements' outer s, or in no orbital, as between the atoms. Most metals' empty p shells aren't projected on, so their neighbours' counts and shares take in part of that weight.", "These states are calculated without spin–orbit coupling, which would split Bi 6p and Se 4p.", "The remaining notes are on the crystal's structure and ground state.", "With spin–orbit coupling a gap in r²SCAN+rVV10 is usually too narrow, so it needn't be nearer the real one than the gap without."], "caution": "The crystal's structure or ground state is in some doubt; see the notes after the results.", "structure": {"cell": {"a": 7.026, "b": 4.039, "c": 7.328, "beta": 108.53}, "sites": [["Na", "1a", 0, 0, 0], ["Na", "1e", 0.5, 0.5, 0], ["Bi", "1f", 0, 0.5, 0.5], ["As", "1g", 0.5, 0, 0.5], ["Se", "2m", 0.2641, 0, 0.7359], ["Se", "2n", 0.2759, 0.5, 0.2753]], "relaxed_in": "r²SCAN+rVV10", "starting_structure": "a calculated one from the Alexandria database"}, "values": {"filled_shells": {"Bi 6s": {"electrons_per_atom": 2.0, "centre_eV": -9.87, "lower_mark_eV": -13.4, "upper_mark_eV": -2.4}, "Bi 6p": {"electrons_per_atom": 2.3, "centre_eV": null, "lower_mark_eV": null, "upper_mark_eV": -2.0}, "As 4s": {"electrons_per_atom": 2.0, "centre_eV": -9.88, "lower_mark_eV": -13.7, "upper_mark_eV": -1.8}, "As 4p": {"electrons_per_atom": 2.6, "centre_eV": null, "lower_mark_eV": null, "upper_mark_eV": -2.3}, "Se 4p": {"electrons_per_atom": 4.7, "centre_eV": -2.06, "lower_mark_eV": -4.6, "upper_mark_eV": -0.6}}, "shares_within_0.3_eV_of_the_valence_band_top_percent": {"Se 4p": 84, "Bi 6s": 9, "As 4s": 3, "the rest": 2}, "shares_within_0.3_eV_of_the_conduction_band_bottom_percent": {"As 4p": 44, "Bi 6p": 15, "Se 4p": 14, "the rest": 26}, "shares_of_the_highest_filled_state_percent": {"Se 4p": 84, "Bi 6s": 13, "the rest": 2}, "shares_of_the_lowest_empty_state_percent": {"As 4p": 47, "Bi 6p": 16, "Se 4p": 5, "the rest": 31}}, "ground_state": {"method": "r²SCAN+rVV10", "program": "our DFT code", "energy_above_hull_meV_per_atom": 49, "magnetic_order": "none"}, "notes_on_the_results": {"notes": ["Part of Bi 6p lies far down, among the s bands, which pull its lower mark down to −11.2 eV, and can pull its centre too, which comes out at −3.97 eV, so neither is given as a value.", "Part of As 4p lies far down, among the s bands, which pull its lower mark down to −9.8 eV, and can pull its centre too, which comes out at −4.02 eV, so neither is given as a value.", "The remaining notes are on the crystal's structure and ground state.", "Spin–orbit coupling narrows the gap in r²SCAN+rVV10 little, if at all. In our tests on such compounds of Pb, Bi or Po, that gap was typically 20 to 30% narrower than HSE06's, which may itself be too wide."]}, "run_times": {"this_property": ["Our DFT code, r²SCAN+rVV10 single point with density of states (8 atoms, 96 k-points, 1,008-point k-mesh for the density of states): 24 s on 16 vCPUs (Intel Xeon)."]}}